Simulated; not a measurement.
{"formula": "ZnFeF5·2H2O", "space_group": "Imma", "property": "relaxed structure and formation energy", "method": {"name": "r²SCAN+U (U = 2.5 eV on Fe)", "program": "dft", "known_error": "On oxides and halides with a U in our tests, it missed measured formation enthalpies by 0.03 eV per atom and volumes by 1% on average. Its competing phases and elements may have used one too. Put on one zero, their energies agreed within 0.13 meV per atom in nine of ten, but about one magnetic run in fifty ended in another state."}, "notes": ["The hull is built from a list of measured and predicted phases of these elements, in the same method. Most of those were relaxed by a learned potential and then loosely by DFT, which in a few left the potential's cell as it was.", "The energies of the metals with a U, and of O₂, F₂ and Cl₂, each have a shift that is fitted to measured formation enthalpies.", "In our tests on fluorides of Cr and Co, the method favoured the metal's higher valence by about 0.2 eV per metal atom, which bears on the energy above the hull.", "The formation energy leaves out zero-point energy, which matters with so much hydrogen.", "A label such as F1 counts that element's sites, in the structure's order.", "In our tests on five chlorides and bromides, the gap in r²SCAN with a U was up to 1.5 eV too narrow. We have tested no fluoride, whose gap may be several eV too narrow.", "r²SCAN+U can choose the wrong magnetic order, or give one to a crystal that really has none."], "structure": {"cell": {"a": 7.489, "b": 10.811, "c": 6.45}, "sites": [["Zn", "4a", 0, 0, 0], ["Fe", "4c", 0.25, 0.25, 0.25], ["O", "8h", 0, 0.0565, 0.7012], ["H", "16j", 0.1044, 0.0836, 0.6239], ["F", "4e", 0, 0.25, 0.3334], ["F", "16j", 0.2058, 0.1233, 0.0451]], "relaxed_in": "r²SCAN+U (U = 2.5 eV on Fe)", "before_relaxation": {"source": "a measured one from the Crystallography Open Database", "space_group": "Imm2", "cell": {"a": 7.451, "b": 10.747, "c": 6.524}, "sites": [["Zn", "4d", 0, 0.25, 0], ["Fe", "4c", 0.25, 0, 0.25], ["O", "4d", 0, 0.183, 0.684], ["O", "4d", 0, 0.307, 0.282], ["H", "8e", 0.092, 0.169, 0.619], ["H", "8e", 0.12, 0.343, 0.361], ["F", "2a", 0, 0, 0.349], ["F", "2b", 0, 0.5, 0.685], ["F", "8e", 0.187, 0.376, 0.934], ["F", "8e", 0.226, 0.128, 0.028]]}}, "values": {"formation_energy_eV_per_atom": -1.928, "energy_above_hull_meV_per_atom": 0, "band_gap_eV": 3.28, "gap_is_direct": true, "least_direct_gap_eV": 3.28, "density_g_per_cm3": 3.21, "volume_Å3_per_atom": 10.04, "magnetic_order": "antiferromagnetic", "kind_of_order_is_decided_in_this_method": true, "net_moment_μB_per_formula_unit": 0.0, "dimensions_of_bonding": 3, "is_polar": false, "nearest_neighbours_Å": {"O–H": 0.97, "H–F": 1.84, "Fe–F": 1.93, "Zn–O": 2.02}, "neighbours": {"Zn": "2 O at 2.02 Å and 4 F at 2.06 Å [ZnO₂F₄ octahedron, angles 83 to 97°]", "Fe": "6 F (4 at 1.93 and 2 at 1.95 Å) [FeF₆ octahedron]", "O": "2 H at 0.97 Å (107° apart) and 1 Zn at 2.02 Å", "H": "1 O at 0.97 Å, facing 1 F at 1.84 Å (O–H···F 174°)", "F1": "2 Fe at 1.95 Å (148° apart)", "F2": "1 H at 1.84 Å (bonded to another atom), 1 Fe at 1.93 Å and 1 Zn at 2.06 Å (Fe–F–Zn 133°)"}, "shortest_distances_of_other_pairs_Å": {"Zn–Fe": 3.66, "Fe–Fe": 3.74}, "lowest_mixture_of_other_formulas": [{"formula": "FeF3·2H2O", "space_group": "P2_1/c", "share_of_atoms": 0.769, "formation_energy_eV_per_atom": -1.725, "structure_is_by_analogy": true}, {"formula": "ZnF2", "space_group": "P4_2/mnm", "share_of_atoms": 0.231, "formation_energy_eV_per_atom": -2.605, "structure_is_from": "the Materials Project"}], "energy_above_that_mixture_meV_per_atom": 0}, "measured": ["Measured at 2 K, in space group Imm2: a = 7.451 Å, b = 10.747 Å and c = 6.524 Å (Laligant et al., Journal of Solid State Chemistry, 1987; COD 1000231). The relaxed volume is the same. The relaxed crystal is more symmetric than the measured one: its cell's shape differs by strains of up to 1.1%, and its atoms are displaced by up to 0.19 Å.", "Measured on ZnFeH4O2F5 (Imm2): volume 10.05 Å³/atom (diffraction)."], "notes_on_the_results": {"notes": ["DFT reaches this structure both by itself and after a learned potential has taken the relaxation's first steps. No distortion of lower symmetry was looked for, except any that an order of spins or orbitals brings, so the crystal may be unstable against one.", "The crystal's relaxation began in space group Imm2 with 26 atoms in the primitive cell, and ended within 0.03 Å of the higher symmetry of space group Imma.", "Through its 2 O and 4 F, Zn shares corners with 4 Fe. Through its 6 F, Fe shares corners with 4 Zn and 2 Fe (Fe–F–Fe 148°).", "The formation energy is relative to hcp Zn, Fe's fitted energy, O₂'s fitted energy, H₂ molecules and F₂'s fitted energy.", "No other structure of this formula was found to lie lower.", "Occupations of the d shells' natural orbitals, out of 1 for each spin, with U = 2.5 eV on Fe: Fe, majority 0.99 × 5 and minority 0.21, 0.19, 0.08, 0.07 × 2.", "The band gap is direct, at the zone-boundary point k = (0.5, 0, 0.5). Here k is in the reciprocal axes of the conventional cell."]}, "run_times": {"relaxation_and_ground_state": ["The learned potential PET-OMat, first guess at the structure, which DFT may not use (26 atoms): 10 s on 4 vCPUs (AMD EPYC).", "r²SCAN+U single point, 7 runs (26 atoms, spin-polarised): from 24 s to 43 s (both of those: 45 k-points) on 4 vCPUs (AMD EPYC), summing to 3.2 min.", "r²SCAN+U single point, 8 runs (spin-polarised, light settings): from 11 s (26 atoms, 45 k-points) to 36 s (52 atoms, 24 k-points) on 16 vCPUs, summing to 3.0 min.", "r²SCAN+U relaxation, 5 runs (26 atoms, spin-polarised): from 20 s (144 k-points, 2 steps) to 36 s (45 k-points, 9 steps) on 16 vCPUs, summing to 2.4 min.", "r²SCAN+U single point (26 atoms, 45 k-points, light settings): 23 s on 4 vCPUs (AMD EPYC).", "r²SCAN+U single point with band energies, 3 runs (26 atoms, 144 k-points, spin-polarised): from 30 s (bands at 26 k-points) to 42 s (bands at 100 k-points) on 16 vCPUs (AMD EPYC), summing to 1.9 min.", "Together these used 2.2 vCPU-hours."]}}